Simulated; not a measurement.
{"formula": "Ti2Co6C", "space_group": "Fm-3m", "property": "Bader charges", "method": {"name": "r²SCAN, with Bader's analysis of the density", "program": "our DFT code", "known_error": "In our tests on over 100 crystals, our DFT code's and VASP's mean charges of an element differed by 0.01 e in the median, and by about 0.3 e at most, in perchlorates, where our DFT code's match a calculation with all the electrons."}, "notes": ["A Bader charge is not an oxidation state: in a salt it's usually smaller, and in an alloy it also counts how the atoms share the space.", "Our own script averages the atoms' charges, and gives any maximum of the density on a bond between two like atoms of a non-metal or metalloid to those atoms.", "Electrons between the atoms, as in an electride, count as an atom's unless the density has a maximum there.", "The remaining notes are on the crystal's structure and ground state.", "r²SCAN puts the magnetic metals Cr, Fe and Co too low in energy beside many of their compounds, so one that has been made can seem unstable, most of all where that element is among its competing phases.", "r²SCAN can give a metal moments that are too large, or that the real one lacks, and can choose the wrong order."], "structure": {"cell": {"a": 7.241}, "sites": [["Ti", "8c", 0.25, 0.25, 0.25], ["Co", "24e", 0.2566, 0, 0], ["C", "4a", 0, 0, 0]], "relaxed_in": "r²SCAN", "starting_structure": "a calculated one, made by putting other elements into a structure from the Materials Project or the Crystallography Open Database and relaxing it with the learned potential PET-OMat"}, "values": {"mean_charges_e": {"Ti": 1.45, "Co": -0.3, "C": -1.09}, "mean_basin_volumes_Å3": {"Ti": 8.9, "Co": 11.6, "C": 7.5}}, "ground_state": {"method": "r²SCAN", "program": "our DFT code", "energy_above_hull_meV_per_atom": 106, "magnetic_order": "ferrimagnetic"}, "run_times": {"this_property": ["Our DFT code, r²SCAN single point with Bader charges (9 atoms, 1,024 k-points, spin-polarised): 49 s on 4 vCPUs (AMD EPYC)."]}}